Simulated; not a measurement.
{"formula": "Sr2YFeO5", "space_group": "Cmc2_1", "property": "lattice thermal conductivity", "of": {"temperature_K": 600}, "method": {"name": "the phonons' Boltzmann equation with three-phonon, four-phonon and isotope scattering but none by spins, and wave-like tunnelling between branches, on forces from r²SCAN+U", "program": "The DFT code, phono3py 4.13 and FourPhonon 1.3, with our own scripts for the force constants", "known_error": "In our test of r²SCAN near 300 K on 7 crystals with such strongly damped phonons, it was typically a factor of 1.4 from the measured value, and mostly too low. None of those was a metal or a magnet, or held hydrogen."}, "notes": ["The crystal is taken as perfectly ordered, and any mixing of its elements on one kind of site, as in a solid solution, would usually lower the conductivity, and greatly if their masses differ widely.", "The conductivity is a mean over directions, for the perfect lattice as it is at 0 K, whether or not that survives to this temperature.", "The force constants were fitted to the forces in 40 randomly displaced supercells, with Born charges found by perturbation theory with PBEsol+U, on the crystal as relaxed in that, with a U of 3.5 eV on Fe.", "The strongest bonds set the cubic forces' share, which says little of a loosely held atom.", "The carriers' medians are weighted by the heat that each mode carries, and that of the free path needn't be the product of the other two. These medians follow whichever modes still carry the heat, so more scattering can raise them.", "The carriers' speed along a direction is only its part that way, and the figures that name no direction are of the mean.", "Branches are counted from the lowest at each wavevector.", "The phonons' mesh has 390 wavevectors, and a listed mode's share of the heat is that of all its equivalent wavevectors together. The modes nearest Γ also stand for the longer waves that the mesh misses, so their shares, and those of the lowest frequencies, depend on the mesh. The four-phonon rates are sampled at random, so the lifetime and share of a mode that is scattered mostly that way can be far off.", "Tunnelling between branches is in the conductivity, and is left out of the shares of the heat and of the medians.", "An element's sites are numbered in the order in which the structure lists them.", "The heat capacity and the diffusivity too are the vibrations' alone.", "Wavevectors q are in the reciprocal axes of the conventional cell. After ≡ comes the shortest equivalent one.", "The remaining notes are on the crystal's structure and ground state.", "In our tests on oxides, the gap in r²SCAN with a U missed measured ones by 0.5 eV on average, and was about as often too wide as too narrow.", "r²SCAN+U can choose the wrong magnetic order, or give one to a crystal that really has none."], "caution": "Some of these results are doubtful; see the notes after them.", "values": {"conductivity_W_per_m_K": 2.1, "conductivity_by_axis_W_per_m_K": {"a": 3.0, "b": 1.8, "c": 1.4}, "isotopically_pure_conductivity_W_per_m_K": 2.1, "conductivity_in_100_nm_grains_W_per_m_K": 1.8, "conductivity_by_axis_within_one_100_nm_grain_W_per_m_K": {"a": 2.6, "b": 1.6, "c": 1.2}, "frequency_below_which_heat_is_carried_in_100_nm_grains_cm-1": {"50%": 73, "90%": 259}, "percent_of_heat_by_the_lowest_three_branches_in_100_nm_grains": 49, "lattice_thermal_diffusivity_mm2_per_s": 0.75, "isochoric_heat_capacity_MJ_per_m3_K": 2.74, "heat_carriers": {"median_free_path_nm": 7.8, "median_speed_km_per_s": 2.6, "median_lifetime_ps": 2.8, "percent_of_heat_capacity_that_carries_half_the_heat": 0.92}, "heat_carriers_along_the_best_direction": {"median_speed_km_per_s": 2.1, "median_lifetime_ps": 1.7, "percent_of_heat_capacity_that_carries_half_the_heat": 1.4}, "heat_carriers_along_the_worst_direction": {"median_speed_km_per_s": 1.9, "median_lifetime_ps": 3.4, "percent_of_heat_capacity_that_carries_half_the_heat": 0.41}, "frequency_below_which_heat_is_carried_cm-1": {"50%": 64, "90%": 225}, "percent_of_heat_by_frequency_cm-1": {"0 to 50": 34, "50 to 100": 32, "100 to 150": 15, "150 to 200": 7, "200 to 250": 3, "250 to 300": 2, "300 to 350": 2, "350 to 400": 1, "over 400": 4}, "percent_of_heat_by_branch": {"1": 16, "2": 25, "3": 14, "4": 5, "5": 5, "6": 2, "7 to 54": 32}, "modes_that_carry_the_most_heat": [{"branch": 3, "at": "q = (1/13, 0, 0)", "equivalent_wavevectors": 2, "frequency_cm-1": 50, "speed_km_per_s": 6.4, "lifetime_ps": 8.6, "percent_of_heat": 3.7}, {"branch": 2, "at": "q = (0, 1/3, 0)", "equivalent_wavevectors": 2, "frequency_cm-1": 28, "speed_km_per_s": 3.5, "lifetime_ps": 24, "percent_of_heat": 3.1}, {"branch": 2, "at": "q = (1/13, 0, 0)", "equivalent_wavevectors": 2, "frequency_cm-1": 27, "speed_km_per_s": 3.5, "lifetime_ps": 24, "percent_of_heat": 3.1}, {"branch": 2, "at": "q = (1/13, 0, 1/5)", "equivalent_wavevectors": 4, "frequency_cm-1": 32, "speed_km_per_s": 3.1, "lifetime_ps": 14, "percent_of_heat": 2.4}, {"branch": 3, "at": "q = (0, 1/3, 0)", "equivalent_wavevectors": 2, "frequency_cm-1": 47, "speed_km_per_s": 5.6, "lifetime_ps": 6.7, "percent_of_heat": 2.3}, {"branch": 2, "at": "q = (1/13, 1/3, 1/5)", "equivalent_wavevectors": 8, "frequency_cm-1": 43, "speed_km_per_s": 3.3, "lifetime_ps": 6.7, "percent_of_heat": 2.2}, {"branch": 2, "at": "q = (1/13, 1/3, 0)", "equivalent_wavevectors": 4, "frequency_cm-1": 40, "speed_km_per_s": 3.5, "lifetime_ps": 9.9, "percent_of_heat": 2.1}, {"branch": 2, "at": "q = (0, 1/3, 1/5)", "equivalent_wavevectors": 4, "frequency_cm-1": 34, "speed_km_per_s": 3.3, "lifetime_ps": 10, "percent_of_heat": 1.9}], "heat_capacity_weighted_anharmonic_linewidth_percent_of_frequency": 5.1, "cubic_forces_at_classical_thermal_displacements_percent_of_harmonic": 24, "four_phonon_percent_of_heat_carrying_phonons_scattering": 15, "tunnelling_percent_of_conductivity": 26}, "structure": {"cell": {"a": 3.4, "b": 14.204, "c": 10.716}, "sites": [["Sr", "4a", 0, 0.1167, 0], ["Sr", "4a", 0, 0.1332, 0.4207], ["Y", "4a", 0, 0.2146, 0.7026], ["Fe", "4a", 0, 0.4947, 0.2358], ["O", "4a", 0, 0.0491, 0.6752], ["O", "4a", 0, 0.2881, 0.0621], ["O", "4a", 0, 0.3, 0.3394], ["O", "4a", 0, 0.3741, 0.6964], ["O", "4a", 0, 0.4979, 0.9098]], "relaxed_in": "r²SCAN+U (U = 2.5 eV on Fe)", "starting_structure": "a calculated one from the Alexandria database"}, "ground_state": {"method": "r²SCAN+U", "program": "dft", "energy_above_hull_meV_per_atom": 47, "magnetic_order": "antiferromagnetic"}, "notes_on_the_results": {"notes": ["The forces are those of the antiferromagnetic state that was calculated, at 0 K. Its spins then have less symmetry than the crystal, so the fit averages the force constants over their domains, and misses the harmonic forces by 0.3%. Heat that the spins carry is left out, and so is their scattering of phonons. That scattering would lower the lattice's part, above all where the spins are disordered. In our test at 300 K, MnF₂, MnO and MnTe, and NiO and Fe₂O₃ with a U, came out at 0.7 to 1.4 times their measured conductivities, but Cr₂O₃ at 3.4 times.", "The conductivity would be 15% higher without four-phonon scattering, and 1% lower in the relaxation-time approximation.", "Our own correction for the longest sound waves, which phono3py's mesh samples poorly, gives 11% of the conductivity.", "The grains' walls are taken to scatter every phonon. The conductivity in grains includes 0.53 W/(m K) of tunnelling, which was calculated again with the walls' scattering added to the modes' widths. The values by axis within one grain include tunnelling.", "Tunnelling isn't calculated again for the mean values without four-phonon scattering and with one isotope of each element, but is held at 0.53 W/(m K).", "By the fitted force constants, the lowest optical mode at Γ is 60 cm⁻¹, with 57% of its kinetic energy on Sr (40% on Sr2 and 17% on Sr1), 19% on Y and 16% on O; and the lowest mode of the waves that double the cell, at the zone-boundary point q = (1, 0, 0) ≡ (0, 1, 0), is 42 cm⁻¹, moving the atoms mostly along c, with 57% of its kinetic energy on Sr (48% on Sr2), 28% on Y and 12% on O. A mode can be low because its atoms are heavy, so these shares needn't show which atom is held most loosely.", "At 600 K its phonons are strongly damped. Heat then also shifts their frequencies, which is left out, and can change the value by a third or more.", "A separate calculation of its harmonic spectrum, by frozen waves, found no imaginary mode at its own wavevectors."]}, "run_times": {"this_property": ["Drawing of randomly displaced supercells: 2 s on 4 vCPUs (Intel Xeon).", "r²SCAN+U single point, 44 runs (spin-polarised): from 20 s (108 atoms, 2 k-points) to 2.5 min (180 atoms, 6 k-points) on 16 vCPUs (AMD EPYC), summing to 34 min.", "PBEsol+U single point (36 atoms, 20 k-points, spin-polarised): 37 s on 4 vCPUs (AMD EPYC).", "PBEsol+U single point (36 atoms, 90 k-points, spin-polarised): 53 s on 16 vCPUs (AMD EPYC).", "PBEsol+U relaxation (36 atoms, 20 k-points, spin-polarised, 7 steps): 30 s on 16 vCPUs (AMD EPYC).", "PBEsol+U single point with band energies, 2 runs (36 atoms, 90 k-points, spin-polarised): 63 s (bands at 15 k-points) and 1.8 min (bands at 64 k-points) on 16 vCPUs (AMD EPYC).", "PBEsol+U DFPT permittivity and Born charges with their ground state (36 atoms, 36 k-points, further k-points of its own for the field's response, spin-polarised): 2.6 min on 16 vCPUs (AMD EPYC).", "phono3py and FourPhonon, phonon Boltzmann transport with three-phonon scattering and randomly sampled four-phonon processes, after a fit of force constants to given forces (18 atoms, 390 three-phonon q-points): 4.5 min on 16 vCPUs (AMD EPYC).", "Together these used 12 vCPU-hours."]}}